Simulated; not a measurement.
{"formula": "SrCaCu2As2", "space_group": "P-3m1", "property": "band gap", "method": {"name": "HSE06, without phonons or spin–orbit coupling, but for the values that name the coupling", "program": "dft", "known_error": "In our tests on 80 compounds of Cu or Ag, HSE06 missed the measured gap by 0.35 eV on average, and was usually too narrow."}, "notes": ["HSE06's band edges were sought on its k-mesh, at points where the ground state's bands lie at or near their edges, and where its own levels pointed to a narrower gap. So a place that symmetry doesn't fix is usually taken from those bands, and is only rough.", "Coordinates of k are in the reciprocal axes of the conventional cell."], "structure": {"cell": {"a": 4.203, "c": 8.244}, "sites": [["Sr", "1a", 0, 0, 0], ["Ca", "1b", 0, 0, 0.5], ["Cu", "2d", "1/3", "2/3", 0.2657], ["As", "2d", "1/3", "2/3", 0.7387]], "relaxed_in": "r²SCAN", "starting_structure": "a calculated one from the Open Quantum Materials Database"}, "values": {"band_gap_eV": 0.5, "gap_type": "indirect", "valence_top_at": "Γ", "conduction_bottom_at": "near k = (0.48, 0, 0.32)", "least_direct_gap_eV": 1.01, "least_direct_gap_at": "Γ", "band_gap_with_spin_orbit_eV": 0.46}, "ground_state": {"method": "r²SCAN", "program": "dft", "energy_above_hull_meV_per_atom": 0, "band_gap_eV": 0.12, "magnetic_order": "none"}, "notes_on_the_results": {"notes": ["The gap with spin–orbit coupling is HSE06's, less the 0.04 eV that the coupling takes from the gap in r²SCAN on this structure."]}, "run_times": {"this_property": ["HSE06 single point with band energies (6 atoms, 196 k-points, bands at 4 k-points): 28 s on 16 vCPUs (AMD EPYC).", "r²SCAN+SOC single point with band energies (6 atoms, 196 k-points, with a search for the band edges over many further k-points): 6 s on 16 vCPUs (AMD EPYC).", "Together these used 9.1 vCPU-minutes.", "Of these, the runs added for a study of the band edges with spin–orbit coupling (methods run: r²SCAN+SOC) used 96 vCPU-seconds.", "A calculation may also rest on runs that weren't added for it."]}}